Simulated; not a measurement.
{"property": "hyperfine couplings of a paramagnetic defect, as ESR and ENDOR would see them", "host": "silicon", "formula": "Si", "defect": "an interstitial Hf", "symbol": "Hf_i", "charge": 1, "spin_S": "3/2", "method": "Every coupling is calculated by DFT, and not measured, in the plane-wave PAW program VASP 6.6.1 (a patched build), with the tensors as in Szász, Hornos, Marsman and Gali (Phys. Rev. B 88, 075202). Each is under its method's name: the screened hybrid HSE06; DD-PBE0, an unscreened hybrid with a share of 1/ε∞ = 0.089 of exact exchange (with ε∞ from HSE06 in our DFT code); the meta-GGA r²SCAN; or the GGA PBEsol. With less exact exchange a trapped carrier tends to spread further. The cell has 216 sites, on r²SCAN's lattice from our DFT code, with the Γ point alone, a cutoff of 400 eV and the PAW files Hf_sv and Si_GW. The starting structure and the spin came from an earlier search over sites, shapes and spins, in r²SCAN and HSE06 in our DFT code. HSE06 relaxed it at that spin, aiming at forces under 0.05 eV/Å. Each method was then made self-consistent at that one structure and spin, from HSE06's orbitals. To show the one k-point's error, which is probably smaller in the hybrids, PBEsol was also run on a 2×2×2 Monkhorst–Pack mesh. It leaves out the frozen core's polarisation at Hf and Si. No quadrupole coupling is given for Hf, as the field gradient there depends too much on the PAW file or on spin–orbit coupling. No zero-field splitting is given, since this method can't give one for spins on heavier atoms or on separate anions. The calculation is scalar-relativistic, with no spin–orbit coupling, and so has no g shift and no orbital term. It has no vibrations either. Nuclear spins, moments and abundances are from EasySpin's table, after Stone (IAEA INDC(NDS)-0658 and 0650).", "lab_check": "Couplings of a host's own d metal, or of a guest like it, with spin in its d shell are hardly checked, and may be as poor as those of other transition metals. For transition-metal guests' own nuclei, the method missed its check against 28 measured couplings: HSE06's median error in a coupling's size was 39%, with 8 within 30%. DD-PBE0's was 39%, r²SCAN's 51% and PBEsol's 48%. Even the 16 d³ and d⁵ ions of V to Fe, which have little orbital moment, were all too small in size in HSE06, by 30 to 57%. The 5 d⁷ and d⁸ ions of Co, Ni and Cu, whose orbital term is left out, were all too large, by 15 to 216%. For nuclei other than transition-metal guests' own, the method passed its check against 73 measured couplings of 45 centres: HSE06's median error in a coupling's size was 7%, with 65 within 30%. DD-PBE0's was 7%, r²SCAN's 10% and PBEsol's 19%. HSE06's median error in 16 measured quadrupole couplings' sizes was 8%, and 58 of 71 centres had the point group of their source's model. Signs weren't checked, and many of the measured values were read from abstracts or from others' tables. Another 8 measured centres have no finished calculation.", "known_error": "In tests in HSE06 on a few centres, the largest coupling of the atom with the most spin changed by up to 7% in a cell twice as large (5 centres, in SiC, AlN, Si₃N₄ and HfO₂), by up to 3% with a higher cutoff and finer grids (9 centres), and by under 1% when relaxed further (10). In the first two of those tests, weaker couplings changed by up to 11% and 6%. All of those were at the Γ point. For five more centres in smaller cells of InGaZnO₄, In₂O₃ and ZnO, three of them at a mean-value point, the higher cutoff and finer grids changed none by over 4%. In narrower gaps the spin reaches further, and the errors are larger: for Se⁺ in Si, in PBEsol, 512 sites on a mesh changed the nearest Si's coupling by about 20%, and a weaker one by over a factor of two. Each PAW file was tested on a few small radicals or free ions, against all-electron X2C in PySCF in the same functional, with the coupling's operator by our own code. Each isotope below has VASP's error in a for the worst test with s-like spin, and for the worst with pure p or d spin, whose a comes from polarisation alone, where there was such a test. Those errors are percentages of the all-electron HSE06 value, and a positive one lies on the side away from zero. With p or d spin, much of r²SCAN's and PBEsol's difference from HSE06 in a is this error in the core's treatment, so b and the atoms' spins compare the functionals more fairly. The field gradients weren't tested in that way. Quadrupole couplings of B, Zn, Ga, Ge and In may be somewhat off. Searching 47 defects again, with three times the random moves, found a state that was over 0.1 eV lower at 5 of their 154 stable charges (3%), all in oxides.", "definitions": "Couplings are for H = S·A·I, with the state's whole spin S, and include the sign of the isotope's magnetic moment. The isotropic part a is the contact term. The axial part b is half of the dipolar principal value of largest size, so an axial tensor has a + 2b along its axis and a − b across it. At g = 2, 28.0 MHz splits a line by 1 mT. Vzz is the electric field gradient's principal value of largest size, and η is |Vxx − Vyy|/|Vzz|. In the methods other than HSE06, b and Vzz are from the principal values whose axes lie nearest to HSE06's. An atom's spin is the net spin, in electrons, of all the space that is nearer to it than to any other atom, so a vacancy's is shared among its neighbours. The parts by angular momentum are those within its PAW sphere, which misses much of a diffuse orbital and can take in some of a neighbour's. Places are in Å from the defect's middle. They and the axes are in the Cartesian frame of the primitive cell below. A small v is a vacancy.", "notes": ["Another state, with S = 1/2, was relaxed too, and in HSE06 lies 0.11 eV above this one.", "Spin lies in the d shell of Hf. Except in high-spin d⁵ and octahedral d³, the missing orbital term can change its couplings by up to a factor of three, or even their sign."], "structure_in_HSE06": {"in_words": "One Hf lies between the sites, with 10 Si at 2.51 to 2.80 Å.", "atoms_as_element_x_y_z_spin": ["Hf 0.00 0.00 0.00 0.81", "Si 1.45 1.45 -1.45 0.08", "Si 1.45 -1.45 1.45 0.08", "Si -1.45 -1.45 -1.45 0.08", "Si -1.45 1.46 1.45 0.08", "Si 0.00 -2.80 0.00 0.15", "Si -2.80 0.00 0.00 0.15", "Si 0.00 0.01 2.80 0.15", "Si 2.80 0.00 0.00 0.15", "Si 0.00 0.00 -2.80 0.15", "Si 0.00 2.80 0.00 0.15"]}, "spin_on_all_atoms_by_element": {"HSE06": {"Hf": 0.81, "Si": 2.19}, "DD-PBE0": {"Hf": 0.69, "Si": 2.31}, "r²SCAN": {"Hf": 0.73, "Si": 2.27}, "PBEsol": {"Hf": 0.5, "Si": 2.5}, "PBEsol on the mesh": {"Hf": 0.64, "Si": 2.36}}, "isotopes": {"¹⁷⁷Hf": {"I": "7/2", "γ/2π_MHz/T": 1.728, "Q_barn": 3.37, "natural_abundance_percent": 18.6, "tests_on_radicals": {"with pure d spin": "none", "with s-like spin": {"all_electron_a_in_HSE06_MHz": 511, "VASP's_error_percent": {"HSE06": 10, "r²SCAN": 10, "PBEsol": 12}}, "VASP's_error_in_b_in_HSE06_percent": -7}}, "²⁹Si": {"I": "1/2", "γ/2π_MHz/T": -8.465, "natural_abundance_percent": 4.6832, "tests_on_radicals": {"with s-like spin": {"all_electron_a_in_HSE06_MHz": -416, "VASP's_error_percent": {"HSE06": 1, "r²SCAN": -5, "PBEsol": 2}}, "with pure p spin": {"all_electron_a_in_HSE06_MHz": -145, "VASP's_error_percent": {"HSE06": 3, "r²SCAN": -15, "PBEsol": 8}}, "VASP's_error_in_b_in_HSE06_percent": -1}}}, "about_the_shells": "No symmetry was imposed on the runs. The approximate point group has those of the crystal's operations that keep the nearby atoms within 0.07 Å (0.2 Å in a flexible network, if its bonds match), and the main spins and their couplings within 15%, in HSE06 or on a mesh if one was run. Spins and tensors are averaged over it, since the supercell and its k-point often have less symmetry than the defect. Where they split like nuclei by more than that, the group found is too low. A shell is the nuclei of one element that lie about as far from the defect's middle and whose principal values match within about 5% of the largest, by symmetry or by chance. Its values are their mean, and its place, neighbours and axis are those of one of them. Only the defect's own atoms, those with the most spin and the most strongly coupled are given, and none that lies nearly as close to the defect's image in the next cell. The values are for one frozen structure, whose spin can be gathered on fewer atoms than ESR finds. A real centre that hops or tunnels between like distortions shows their average, and one on another of the host's sites may differ.", "approximate_point_group": "Td", "shells": [{"nucleus": "¹⁷⁷Hf", "count": 1, "role": "the defect's own and the one with the most spin in HSE06", "place_Å": "0.00 0.00 0.00", "neighbours": "10 Si at 2.51 to 2.80 Å", "spin_on_each_atom": {"HSE06": 0.813, "DD-PBE0": 0.687, "r²SCAN": 0.729, "PBEsol": 0.503, "PBEsol on the mesh": 0.642}, "spin_in_its_sphere_in_HSE06": {"s": 0.004, "p": 0.006, "d": 0.605}, "axial_b_MHz": {"HSE06": 0.0, "DD-PBE0": 0.0, "r²SCAN": 0.0, "PBEsol": 0.0, "PBEsol on the mesh": 0.0}, "principal_values_in_HSE06_MHz": [-4.8, -4.8, -4.8]}, {"nucleus": "²⁹Si", "count": 4, "place_Å": "-2.79 -2.79 -2.79", "from_the_nearest_atom_with_the_most_spin_Å": 4.84, "neighbours": "4 Si at 2.32 to 2.35 Å", "spin_on_each_atom": {"HSE06": 0.015, "DD-PBE0": 0.017, "r²SCAN": 0.014, "PBEsol": 0.02, "PBEsol on the mesh": 0.021}, "spin_in_its_sphere_in_HSE06": {"s": 0.003, "d": 0.002}, "isotropic_a_MHz": {"HSE06": -8.55, "DD-PBE0": -7.91, "r²SCAN": -8.17, "PBEsol": -6.39, "PBEsol on the mesh": -7.66}, "axial_b_MHz": {"HSE06": -0.28, "DD-PBE0": -0.33, "r²SCAN": -0.28, "PBEsol": -0.36, "PBEsol on the mesh": -0.31}, "principal_values_in_HSE06_MHz": [-9.11, -8.28, -8.28], "axis_of_b_in_HSE06": "0.58 0.58 0.58"}, {"nucleus": "²⁹Si", "count": 4, "place_Å": "-1.45 -1.45 -1.45", "from_the_nearest_atom_with_the_most_spin_Å": 2.52, "neighbours": "4 Si at 2.32 to 2.46 Å and 1 Hf at 2.52 Å", "spin_on_each_atom": {"HSE06": 0.077, "DD-PBE0": 0.078, "r²SCAN": 0.069, "PBEsol": 0.074, "PBEsol on the mesh": 0.089}, "spin_in_its_sphere_in_HSE06": {"s": 0.002, "p": -0.006, "d": 0.017}, "isotropic_a_MHz": {"HSE06": -6.93, "DD-PBE0": -10.4, "r²SCAN": -5.48, "PBEsol": -14.4, "PBEsol on the mesh": -11.7}, "axial_b_MHz": {"HSE06": -0.94, "DD-PBE0": -0.62, "r²SCAN": -1.07, "PBEsol": -0.2, "PBEsol on the mesh": -0.34}, "principal_values_in_HSE06_MHz": [-8.81, -5.99, -5.99], "axis_of_b_in_HSE06": "0.58 0.58 0.58"}, {"nucleus": "²⁹Si", "count": 6, "place_Å": "0.00 -2.80 0.00", "from_the_nearest_atom_with_the_most_spin_Å": 2.8, "spin_on_each_atom": {"HSE06": 0.151, "DD-PBE0": 0.143, "r²SCAN": 0.151, "PBEsol": 0.124, "PBEsol on the mesh": 0.133}, "spin_in_its_sphere_in_HSE06": {"s": 0.001, "p": 0.037, "d": 0.004}, "isotropic_a_MHz": {"HSE06": -0.17, "DD-PBE0": 0.35, "r²SCAN": -2.44, "PBEsol": -0.57, "PBEsol on the mesh": -0.98}, "axial_b_MHz": {"HSE06": -4.05, "DD-PBE0": -3.78, "r²SCAN": -4.12, "PBEsol": -3.18, "PBEsol on the mesh": -3.33}, "principal_values_in_HSE06_MHz": [-8.27, 3.91, 3.84], "axis_of_b_in_HSE06": "0.71 0.00 0.71"}, {"nucleus": "²⁹Si", "count": 12, "place_Å": "-4.10 -1.37 1.37", "from_the_nearest_atom_with_the_most_spin_Å": 4.54, "neighbours": "4 Si at 2.34 to 2.36 Å", "spin_on_each_atom": {"HSE06": 0.014, "DD-PBE0": 0.016, "r²SCAN": 0.013, "PBEsol": 0.017, "PBEsol on the mesh": 0.018}, "spin_in_its_sphere_in_HSE06": {"s": 0.002, "p": -0.002, "d": 0.002}, "isotropic_a_MHz": {"HSE06": -5.07, "DD-PBE0": -6.0, "r²SCAN": -5.22, "PBEsol": -7.0, "PBEsol on the mesh": -5.55}, "axial_b_MHz": {"HSE06": -0.09, "DD-PBE0": -0.09, "r²SCAN": -0.09, "PBEsol": -0.1, "PBEsol on the mesh": -0.13}, "principal_values_in_HSE06_MHz": [-5.26, -5.0, -4.96], "axis_of_b_in_HSE06": "0.97 0.18 -0.18"}, {"nucleus": "²⁹Si", "count": 12, "place_Å": "-4.11 4.11 1.34", "from_the_nearest_atom_with_the_most_spin_Å": 5.96, "neighbours": "4 Si at 2.35 to 2.36 Å", "spin_on_each_atom": {"HSE06": 0.007, "DD-PBE0": 0.008, "r²SCAN": 0.009, "PBEsol": 0.011, "PBEsol on the mesh": 0.009}, "spin_in_its_sphere_in_HSE06": {"s": 0.001, "p": 0.002}, "isotropic_a_MHz": {"HSE06": -3.95, "DD-PBE0": -4.36, "r²SCAN": -4.35, "PBEsol": -4.97, "PBEsol on the mesh": -5.19}, "axial_b_MHz": {"HSE06": -0.24, "DD-PBE0": -0.27, "r²SCAN": -0.29, "PBEsol": -0.32, "PBEsol on the mesh": -0.19}, "principal_values_in_HSE06_MHz": [-4.42, -3.73, -3.69], "axis_of_b_in_HSE06": "0.70 -0.70 0.16"}, {"nucleus": "²⁹Si", "count": 24, "place_Å": "0.00 -5.46 -2.73", "from_the_nearest_atom_with_the_most_spin_Å": 6.1, "neighbours": "4 Si at 2.35 to 2.36 Å", "spin_on_each_atom": {"HSE06": 0.011, "DD-PBE0": 0.012, "r²SCAN": 0.012, "PBEsol": 0.014, "PBEsol on the mesh": 0.011}, "spin_in_its_sphere_in_HSE06": {"s": 0.001, "p": 0.002}, "isotropic_a_MHz": {"HSE06": -2.61, "DD-PBE0": -2.49, "r²SCAN": -2.79, "PBEsol": -2.26, "PBEsol on the mesh": -2.16}, "axial_b_MHz": {"HSE06": -0.28, "DD-PBE0": -0.29, "r²SCAN": -0.33, "PBEsol": -0.33, "PBEsol on the mesh": -0.24}, "principal_values_in_HSE06_MHz": [-3.16, -2.41, -2.26], "axis_of_b_in_HSE06": "0.84 0.42 0.35"}, {"nucleus": "²⁹Si", "count": 24, "place_Å": "-1.36 4.09 -6.81", "from_the_nearest_atom_with_the_most_spin_Å": 8.06, "neighbours": "4 Si at 2.36 Å", "spin_on_each_atom": {"HSE06": 0.005, "DD-PBE0": 0.005, "r²SCAN": 0.005, "PBEsol": 0.006, "PBEsol on the mesh": 0.005}, "spin_in_its_sphere_in_HSE06": {"s": 0.001, "p": 0.001}, "isotropic_a_MHz": {"HSE06": -2.36, "DD-PBE0": -2.68, "r²SCAN": -2.6, "PBEsol": -3.14, "PBEsol on the mesh": -1.72}, "axial_b_MHz": {"HSE06": -0.07, "DD-PBE0": -0.07, "r²SCAN": -0.07, "PBEsol": -0.09, "PBEsol on the mesh": -0.1}, "principal_values_in_HSE06_MHz": [-2.5, -2.31, -2.27], "axis_of_b_in_HSE06": "-0.67 0.69 -0.27"}], "agreement_between_methods": {"about": "Each is against HSE06. The overlap is 1 − Σ|s − s′|/Σ(|s| + |s′|) over all atoms, and is 1 where their spins are the same. The counts and the mean are over the shells above that have a principal value of 5 MHz or more in HSE06, and the mean is of the changes' sizes, in the principal value whose axis lies nearest to that of HSE06's largest.", "DD-PBE0": {"overlap_of_the_atoms'_spins": 0.94, "shells_with_the_same_sign_of_a": "3 of 4", "same_strongest_shell": false, "mean_change_in_the_largest_principal_value_percent": 17}, "r²SCAN": {"overlap_of_the_atoms'_spins": 0.96, "shells_with_the_same_sign_of_a": "4 of 4", "same_strongest_shell": false, "mean_change_in_the_largest_principal_value_percent": 12}, "PBEsol": {"overlap_of_the_atoms'_spins": 0.84, "shells_with_the_same_sign_of_a": "4 of 4", "same_strongest_shell": false, "mean_change_in_the_largest_principal_value_percent": 36}}, "host_crystal": {"space_group": "Fd-3m", "primitive_cell_Å": ["0.0000 2.7221 -2.7221", "-2.7221 -2.7221 0.0000", "0.0000 2.7221 2.7221"], "supercell_matrix": [[-3, -6, -3], [-3, 0, 3], [-3, 0, -3]], "nearest_image_Å": 16.3}, "run_times": ["a rough start in PBEsol or PBEsol+U, an HSE06 relaxation, and the couplings in HSE06 and then in the three other methods, and in PBEsol on a mesh, in VASP (217 atoms): 3,545 s on 32 vCPUs (Intel Xeon).", "a rough start in PBEsol or PBEsol+U and an HSE06 relaxation of the other state, in VASP (217 atoms): 3,485 s on 32 vCPUs (AMD EPYC)."]}